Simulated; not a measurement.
{"formula": "SrCu2OSe", "space_group": "Cmcm", "property": "band gap", "method": {"name": "HSE06, without phonons or spin–orbit coupling, but for the values that name the coupling", "program": "dft", "known_error": "In our tests on 80 compounds of Cu or Ag, HSE06 missed the measured gap by 0.35 eV on average, and was usually too narrow."}, "notes": ["The change that spin–orbit coupling makes to the gap is from HSE06 made self-consistent with it.", "The remaining notes are on the crystal's structure and ground state.", "r²SCAN binds monovalent Cu in oxides too weakly against divalent Cu and the metal, by about 0.1 eV for each Cu atom in our test against measurement. So it makes Cu₂O unstable against CuO and Cu, though the real one is stable.", "r²SCAN puts Cu's and Ag's filled d levels too high, so such a compound's gap is typically 0.6 to 1.1 eV too narrow, and can close."], "values": {"band_gap_eV": 0.6, "gap_type": "direct", "valence_top_at": "Γ", "conduction_bottom_at": "Γ", "least_direct_gap_eV": 0.6, "band_gap_with_spin_orbit_eV": 0.58, "least_direct_gap_with_spin_orbit_eV": 0.58}, "structure": {"cell": {"a": 3.767, "b": 11.75, "c": 7.24}, "sites": [["Sr", "4c", 0, 0.4666, 0.25], ["Cu", "8f", 0, 0.168, 0.058], ["O", "4a", 0, 0, 0], ["Se", "4c", 0, 0.7375, 0.25]], "relaxed_in": "r²SCAN", "starting_structure": "a calculated one from the Alexandria database"}, "ground_state": {"method": "r²SCAN", "program": "dft", "energy_above_hull_meV_per_atom": 92, "band_gap_eV": 0.0, "magnetic_order": "none"}, "notes_on_the_results": {"notes": ["The structure was relaxed as a metal's, since r²SCAN leaves it no gap."]}, "run_times": {"this_property": ["HSE06 single point with band energies, 2 runs (10 atoms, 96 k-points): 23 s (bands at 3 k-points) and 33 s (bands at 4 k-points) on 16 vCPUs (AMD EPYC).", "HSE06 single point (10 atoms, 96 k-points): 20 s on 16 vCPUs (AMD EPYC).", "r²SCAN+SOC single point with band energies (10 atoms, 162 k-points, with a search for the band edges over many further k-points): 21 s on 16 vCPUs (AMD EPYC).", "HSE06+SOC single point with band energies, 2 runs (10 atoms, 96 k-points): 2.0 min (bands at 2 k-points) and 2.4 min (bands at 4 k-points) on 32 vCPUs (AMD EPYC).", "Together these used 2.8 vCPU-hours."]}}